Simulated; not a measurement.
{"formula": "Mg6ZrO8", "space_group": "Fm-3m", "property": "point defect", "of": {"defect": "Dy on Zr's site"}, "method": {"name": "r²SCAN supercell at one k-point, searched from several starting structures in PBEsol, corrected for its size, and set against HSE06's band edges, with the 4f electrons of Dy held in the core, as many as Dy³⁺ has", "program": "VASP 6.6.1, with our DFT code for the band edges and the permittivity, and pydefect 0.10.1 for the correction", "known_error": "This sort of defect wasn't checked systematically, but donors' levels deeper than 0.1 eV were 0.4 eV from measured ones on average, and anion vacancies' 0.6 eV; any level at which the 4f shell of Dy gains or loses an electron is missing, and so is any charge that needs one, and localised holes were up to 0.8 eV too deep; formation energies were 0.5 eV off for Schottky and Frenkel pairs, nearly all in halides, and a like calculation of neutral oxygen vacancies was 0.8 eV off."}, "notes": ["The remaining notes are on the crystal's structure and ground state.", "The gap in r²SCAN is typically 20 to 30% too narrow, by our tests."], "caution": "Some of these results are doubtful; see the notes after them.", "structure": {"cell": {"a": 8.577}, "sites": [["Mg", "24d", 0, 0.25, 0.25], ["Zr", "4a", 0, 0, 0], ["O", "8c", 0.25, 0.25, 0.25], ["O", "24e", 0.2404, 0, 0]], "relaxed_in": "r²SCAN", "starting_structure": "a guess, made by putting other elements into a structure that a learned potential had relaxed, and scaling its cell"}, "values": {"host_band_gap_eV": 6.21, "stable_charges": [0, -1], "further_charges_may_be_stable": true, "transition_levels": [{"charges": "0/-1", "above_valence_band_eV": 1.78, "below_conduction_band_eV": 4.43, "kind": "hole localised at the defect"}], "formation_energy_with_fermi_level_at_valence_band_top_eV": {"0": 2.94, "-1": 4.72}, "formation_energy_with_fermi_level_in_mid_gap_eV": 1.61, "growth_for_these_energies": {"favours_the_defect": "most", "chemical_potentials_from_elements_at_0_K_eV": {"Dy": -8.31, "Zr": -9.03}, "in_equilibrium_with": ["the phases into which the crystal would decompose, in its place", "O₂ gas at 1000 K and 1 bar", "solid ZrO₂ from the Materials Project", "solid Dy₄Zr₃O₁₂ (structure by analogy)"]}, "unpaired_electrons_outside_4f_shells": {"0": 1, "-1": 0}, "capture_of_a_carrier": {"charge_before": 0, "captures": "electron", "zero_phonon_line_eV": 4.43, "relaxation_energy_eV": 0.95, "mean_phonon_energy_meV": 62, "huang_rhys_factor": 15.3, "classical_barrier_to_nonradiative_capture_eV": 3.16, "emission_peak_if_radiative_eV": 3.47, "emission_width_at_300_K_eV": 0.63}}, "ground_state": {"method": "r²SCAN", "program": "our DFT code", "energy_above_hull_meV_per_atom": 139, "magnetic_order": "none"}, "notes_on_the_results": {"notes": ["The perfect crystal gains by a distortion that a defect or a carrier set off in another calculation, so it is probably unstable at 0 K, and these numbers are for the undistorted form.", "Charges from +3 to −1 were calculated, in a supercell of 90 atoms whose images lie 10.5 Å apart. There, at one mean-value k-point, away from Γ, VASP relaxed 15 defect structures with PBEsol, and then, with r²SCAN, the best at each charge that the defect held. A relaxation stops, often at its first step in the second functional, once it is predicted to gain under 4 meV more in the first or 8 meV in the second, and that gain is counted. One that runs out of steps may have up to 50 meV left. The size correction (after Kumagai and Oba) uses a static permittivity of 12.2.", "Aligned by the mean electrostatic potential, HSE06's valence-band top lies 0.87 eV below r²SCAN's, and its conduction-band bottom 0.06 eV above r²SCAN's, whose gap is 5.28 eV with the supercell's settings. Unless it is said below, a deep level stays put while those edges move, so its depth changes by that edge's shift.", "At the level (0/−1) the hole is localised on and around one O (one with 1 Dy and 4 Mg neighbours). Its energy is taken from the orbital that it empties, in the distorted cell with that orbital filled, since r²SCAN would spread it out, and moves with the valence-band top from r²SCAN to HSE06. It isn't known whether the defect can turn positive, since no starting structure put a second hole into the first one's distortion.", "At a charge of −1, it has 6 O at 2.17 Å, where Zr had 6 O at 2.06 Å. At a charge of 0 the defect has the localised hole. 37% of its orbital is on one O, with 37% on another O and 20% on one Dy nearby. The first O's 4 bonds to Mg, of 2.13 Å, lengthen by 0.09 Å, and its bond to Dy, of 2.17 Å, shortens by 0.04 Å.", "These energies put the crystal 139 meV per atom above its competing phases of other formulas, so it is taken as level with them, which narrows the chemical potentials' range or fixes them.", "At a charge of 0 the defect can capture an electron from the conduction-band bottom, which frees 4.43 eV. The atoms then move, by 1.5 amu^½ Å in mass-weighted distance, and give 0.95 eV to phonons, so the emission peaks at 3.47 eV. Of that relaxation, 0.47 eV is the correction for the cell's size, mostly for the ions' polarisation beyond it. The motion and its forces are only those within the cell. By the forces that set off that motion, the phonons' mean energy is 62 meV, and so the Huang–Rhys factor is 15. That makes the band 0.57 eV wide at half its height in the cold, and 0.63 eV at 300 K. The two states' parabolas cross 3.2 eV up, which is the classical barrier to capture without light. Any error in HSE06's gap passes into these energies. Stiff modes rule the phonons' mean energy, so the Huang–Rhys factor is a lower bound. This isn't the light of a transition within Dy's own d or f shells, which wasn't calculated. The electron is taken from its band's edge, though by this method it first traps itself in this crystal, by 0.56 eV, which would lower the zero-phonon line by as much. In our tests in GaN, this method's emission peaks were 0.15 to 0.9 eV too low.", "The 4f electrons of Dy are held in the core, so any band edge, level or trapping that they would bring is left out. At a charge of +1, r²SCAN's own state would be stable. It is left out, since this method can't put a further hole's energy on the same footing as the trapped first one's, so the defect may well turn positive.", "These further numbers aren't settled. A state at a charge of +1 isn't counted, since this method can't put a further, loosely held hole on the same footing as the trapped first one. If it is counted, then by r²SCAN's own states, at +3, +2, +1, 0 and −1, without the trapped one, (+1/0) lies 0.98 eV above the valence-band top.", "By this method a hole also traps itself in the perfect crystal, by 0.58 eV, so no more than the rest of its depth binds it to the defect.", "O₂ is taken as no richer than at 1000 K and 1 bar, and all else is at 0 K. With the Fermi level less than 1.49 eV below the conduction-band bottom its energy is below zero, so it would form until it had pushed the Fermi level back. No growth is in equilibrium with so unstable a crystal. Its own atoms' chemical potentials are on average 0.14 eV higher than those that are used, and one element's may be many times that, which would shift the formation energies, but not the levels.", "Only the nearest neighbours are listed, so longer bonds may be left out. HSE06 often makes so wide a gap too narrow, by a few tenths of an eV or, in the widest, by over 2 eV, so levels may lie further from one edge or both than is given, and one just inside the true gap may be missed. The edges' error also passes into the formation energies of charged states, and of those with a shallow or localised carrier."]}, "run_times": {"this_property": ["Our DFT code, r²SCAN single point (15 atoms, 4×4×4 k-mesh): 4 s on 4 vCPUs (AMD EPYC).", "Our DFT code, HSE06 single point with band energies (15 atoms, 3×3×3 k-mesh, bands at 1 k-point): 13 s on 16 vCPUs (AMD EPYC).", "Our DFT code, r²SCAN single point with band energies (15 atoms, 5×5×5 k-mesh, bands at 4 k-points): 6 s on 4 vCPUs (AMD EPYC).", "Our DFT code, r²SCAN DFPT Γ-point phonons, permittivity and Born charges with their ground state (15 atoms, 4×4×4 k-mesh, further k-points of its own for the field's response): 17 s on 16 vCPUs (AMD EPYC).", "pydefect, finite-size charge corrections, 23 runs: 2 to 3 s each on 4 vCPUs (AMD EPYC), summing to 54 s.", "Its runs, timed or not, include those on the perfect crystal, and any on an element, but not those behind its hull of competing phases."]}}